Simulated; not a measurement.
{"formula": "NaH2SI", "space_group": "Pmma", "property": "spin–orbit splittings at the band edges", "method": {"name": "r²SCAN with spin–orbit coupling", "program": "dft", "known_error": "In our tests on 11 semiconductors with no atom heavier than tellurium, r²SCAN's split-off energies were typically 5% under the measured ones (in Carrier and Wei, arXiv:cond-mat/0403409), while its gaps are usually too narrow, and its spin splittings have had only one test against measurement (Sakano et al., arXiv:1205.3005)."}, "notes": ["The bands, and so the gap, were made self-consistent with spin–orbit coupling, with no atom moved.", "The crystal has an inversion, which with time reversal keeps every level twofold, so no band's spins are split.", "Coordinates of k are in the reciprocal axes of the conventional cell.", "The remaining notes are on the crystal's structure and ground state.", "The gap in r²SCAN+rVV10 is typically 20 to 30% too narrow, by our tests.", "With spin–orbit coupling a gap in r²SCAN+rVV10 is usually too narrow, so it needn't be nearer the real one than the gap without."], "values": {"r²SCAN_gap_without_the_coupling_eV": 4.5, "r²SCAN_gap_with_the_coupling_eV": 4.25, "valence_top_at": "near k = (0.33, 0, 0)", "conduction_bottom_at": "Γ", "valence_spin_splitting_meV": 0, "valence_spin_splitting_coefficient_α_eV_Å": 0, "conduction_spin_splitting_meV": 0, "conduction_spin_splitting_coefficient_α_eV_Å": 0}, "structure": {"cell": {"a": 7.875, "b": 4.485, "c": 6.617}, "sites": [["Na", "2a", 0, 0, 0], ["H", "4k", 0.25, 0.2172, 0.4635], ["S", "2e", 0.25, 0, 0.3215], ["I", "2f", 0.25, 0.5, 0.8337]], "relaxed_in": "r²SCAN+rVV10", "starting_structure": "a calculated one, made by putting other elements into a structure from the Materials Project or the Crystallography Open Database and relaxing it with the learned potential PET-OMat"}, "ground_state": {"method": "r²SCAN+rVV10", "program": "dft", "energy_above_hull_meV_per_atom": 26, "magnetic_order": "none"}, "notes_on_the_results": {"notes": ["Without the coupling, neither edge is a threefold level that lies clear of the other bands, so no split-off energy is given."]}, "run_times": {"this_property": ["r²SCAN single point, 2 runs (10 atoms): 10 s (54 k-points) and 10 s (168 k-points) on 4 vCPUs.", "r²SCAN single point with band energies, 2 runs (10 atoms, 54 k-points): 9 s (bands at 11 k-points) and 11 s (bands at 68 k-points) on 4 vCPUs.", "r²SCAN+SOC single point with band energies (10 atoms, 54 k-points, with a search for the band edges over many further k-points): 7 s on 16 vCPUs (AMD EPYC).", "Together these used 4.5 vCPU-minutes."]}}